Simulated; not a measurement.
{"material": "anatase TiO₂ with 2 Lu for Ti and 1 O vacancy in 8 formula units, in the lowest arrangement found, stress-free", "wanted": "its permittivity, soft modes and gap, as a capacitor's dielectric", "series": ["anatase TiO₂ with 2 M for Ti and 1 O vacancy in 8 formula units, in the lowest arrangement found, stress-free: M changes", "anatase TiO₂ with n times 2 Lu for Ti and 1 O vacancy, in the lowest arrangement found, stress-free: the share changes"], "method": "Plane-wave PAW DFT in VASP 6.6.1 (a patched build, r10), at 0 K and without spin, in a neutral periodic cell, Ti₆Lu₂O₁₅. It has a cutoff of 600 eV, mostly the GW potentials, a correction for Pulay stress, and 8 k-points, moved a quarter of a step off Γ. The 4f shell of Lu is held in the core. The learned potential PET-MAD relaxed all 13 distinct arrangements of the added and missing atoms. It then searched for distortions from 215 shaken starts, and PBEsol relaxed its lowest 3 minima and went on from the lowest. The arrangements had two searches, of which the second and longer favoured symmetric ones, and replaced the first only if PBEsol put it 3 meV per formula unit lower. Each functional relaxed the atoms and the lattice itself, and went on downhill wherever a vibration at Γ was unstable, alone or with a strain, whose stiffness was taken from the learned potential. So only distortions with this cell's period were tried. Force constants are by central differences: along all 66 directions in PBEsol, and along the soft and polar ones (16 in r²SCAN+rVV10 and 16 in the LDA) in the others, with PBEsol's between the rest. Optical permittivities and Born charges are by perturbation theory, which VASP doesn't have for meta-GGAs. So each permittivity that is labelled r²SCAN+rVV10 has that functional's structure and forces, but PBEsol's optical part and Born charges on that structure. For fields of 1 MV/cm, the atoms are relaxed at fixed strain under the field's forces on their zero-field Born charges, with the symmetry that the field leaves. Gaps are on a finer mesh through Γ. A hybrid's is for the r²SCAN+rVV10 structure, as PBEsol's gap there plus the hybrid's change from it on a coarse mesh. The dielectric-dependent hybrid is PBE0 with its share of exact exchange set to 1 over PBEsol's mean optical permittivity there.", "definitions": "Permittivities are relative and at fixed strain, for one domain with classical ions at 0 K, and have no part from moving walls, hopping defects or carriers. a, b and c are the conventional axes of the ideal anatase structure, as this cell deforms them. Where it shears them, values along a, b and c are along the three perpendicular directions that lie nearest to them. A mean is a third of the trace. A numerical range is for every force constant being 0.1 eV/Å² stiffer or softer, and a permittivity is given as over a value where a direction that carries a dipole is too flat to resolve. The permittivity between two fields is the change in electric displacement over the change in field, each applied to the relaxed cell. An axis's soft mode is the lowest transverse vibration that gives at least a tenth of the ions' permittivity along it, or else the one that gives most. Where several give about a tenth, a slight change in the forces can change which that is. A negative frequency is an imaginary one. A polar distortion is one that allows a polarisation which the ions on their ideal sites wouldn't, and may be only a dopant's off-centring. Shifts are from the nearest ideal sites, less the anions' mean shift. Their polarisation has no part from the electrons, and includes that of the atoms that move around a dopant or vacancy, which isn't ferroelectricity. Space groups hold within 0.012 Å, and coordinations are Hoppe's effective ones. A cell's framework is the bonds of the cations on Ti's sites, up to 1.3 times each one's mean length. The cell counts as its phase while it keeps most of the ideal framework's bonds, gains few others, and keeps roughly its shape, so it may be tilted, distorted, or rebuilt around a dopant.", "known_errors": ["Against measurements, where the first method is judged by marks that were set beforehand. In these checks alone, a cell with any polar distortion counts as having a 1/ε of 0, since none of the measured crystals is ferroelectric.", "1/ε of rutile, anatase, SnO₂ and GeO₂ at room temperature, in r²SCAN+rVV10, PBEsol and the LDA: 7 values are off by a mean 27%, 31% and 21%, or with signs −23%, −31% and −19% (mark 20%). That misses.", "1/ε of rutile, titanates and BaZrO₃ under 50 K, in r²SCAN+rVV10, PBEsol and the LDA: 6 values are off by a mean 32%, 49% and 31%, or with signs −27%, −49% and −2.7% (mark 20%). That misses.", "1/ε between undoped oxides or their axes, in r²SCAN+rVV10, PBEsol and the LDA: 20 changes are off by 23%, 24% and 26% of their mean size (mark 50%); the sign is right in 20, 20 and 20 of 20 (mark 80%). That passes. Scored again afterwards, with each polar cell's own permittivity: 20 changes are off by 24%, 26% and 26% of their mean size; the sign is right in 20, 19 and 20 of 20.", "1/ε with doping or alloying, in rutile, perovskites and MgO, where Al in rutile has only a sign, in r²SCAN+rVV10, PBEsol and the LDA: 7 changes are off by 132%, 122% and 136% of their mean size (mark 50%); the sign is right in 8, 5 and 7 of 10 (mark 80%). That misses. Scored again afterwards, with each polar cell's own permittivity: 7 changes are off by 62%, 72% and 63% of their mean size; the sign is right in 8, 6 and 7 of 10.", "SrTiO₃'s permittivity between ±1 MV/cm at room temperature, from a fit that is probably extrapolated, and which of two directions in rutile a field lowers more, in r²SCAN+rVV10, PBEsol and the LDA: 1 value is off by 39%, 54% and 17%, or with signs 39%, 54% and 17% (mark 30%); the sign is right in 1, 1 and 1 of 1 (mark 100%). That misses.", "Undoped oxides' soft modes at room temperature, in r²SCAN+rVV10, PBEsol and the LDA: 11 values are off by a mean 17%, 27% and 15%, or with signs −14%, −27% and −9% (mark 15%). That misses.", "Undoped oxides' lattice constants at room temperature, in r²SCAN+rVV10, PBEsol and the LDA: 12 values are off by a mean 0.2%, 0.3% and 1.2%, or with signs −0.2%, −0.3% and −1.2% (mark 0.5%). That passes.", "Undoped oxides' optical permittivity, which for the first method is PBEsol's on its structure, in r²SCAN+rVV10, PBEsol and the LDA: 7 values are off by a mean 15%, 16% and 15%, or with signs 15%, 16% and 15% (mark 10%). That misses.", "Undoped oxides' gaps, mostly optical ones, in HSE06, the dielectric-dependent hybrid, r²SCAN+rVV10, PBEsol and the LDA: 18 values are off by a mean 8%, 6%, 29%, 42% and 40%, or with signs −2.6%, 3.0%, −29%, −42% and −40% (mark 10%); 11 changes are off by 38%, 20%, 38%, 48% and 43% of their mean size (mark 50%); the sign is right in 10, 11, 10, 9 and 10 of 11 (mark 80%). That passes.", "A ferroelectric cell's permittivity is that of one frozen domain. So a dopant or strain that makes it more polar can lower it here, and yet raise it at room temperature, by bringing the Curie point nearer. No such permittivity has a check against measurements.", "A finer k-mesh moved a soft mode's force constant by up to 0.1 eV/Å² in rutile, anatase and SrTiO₃, which is about 3% of a permittivity of 100, and 30% of one of 1,000. Equivalent axes can differ by as much. Four cases were repeated whole on finer meshes, which moved their gaps by under 1%.", "In the first 63 repeats in Quantum ESPRESSO, with other potentials, PBEsol's 1/ε differed by a median 3%. Soft crystals differed more: KTaO₃'s permittivity was about 330 here and 2,500 there, and BaO's 109 and 75.", "A doped cell is one arrangement, and not an average over them. So the arrangement, and the cell's shape, can decide the sign of a change, and of a trend with the share.", "The learned potential slightly favours polar forms. Of the first 135 cells that were searched again from another seed, two ended lower, by 1 and 4 meV per formula unit. "], "doubts": ["Some of these results are doubtful; see the notes after them."], "static_permittivity_along_a_b_c": {"r²SCAN+rVV10": [22.4, 16.4, 22.3], "PBEsol": [23.4, 16.7, 20.7]}, "mean_static_permittivity": {"r²SCAN+rVV10": 20.4, "PBEsol": 20.3}, "optical_permittivity_along_a_b_c": {"PBEsol": [5.11, 5.24, 5.29]}, "along a (the most polarisable axis in PBEsol)": {"static_permittivity's_numerical_range": {"r²SCAN+rVV10": [22.0, 23.0], "PBEsol": [23.0, 23.9]}}, "its_share_of_the_ions'_permittivity": {"r²SCAN+rVV10": [0.1, 0.12, 0.16], "PBEsol": [0.15, 0.15, 0.12]}, "dielectric-dependent_hybrid's_share_of_exact_exchange": 0.188, "space_group": {"r²SCAN+rVV10": "P1, with a polar distortion", "PBEsol": "P1, with a polar distortion", "LDA": "P1, with a polar distortion"}, "a_b_c_A": {"r²SCAN+rVV10": [3.709, 3.528, 10.522], "PBEsol": [3.76, 3.574, 10.471]}, "angles_deg": {"r²SCAN+rVV10": [85.9, 87.1, 88.5], "PBEsol": [87.3, 86.1, 88.3]}, "what_explains_them_in_r²SCAN+rVV10": {"by_element": {"Ti": {"mean_bond_A": 1.899, "shortest_bond_A": 1.726, "coordination": 4.9, "largest_shift_A": 0.71, "mean_PBEsol_born_charge_along_a_b_c_e": [4.92, 5.06, 5.04]}, "Lu": {"mean_bond_A": 2.199, "shortest_bond_A": 2.08, "coordination": 6.4, "largest_shift_A": 1.11, "mean_PBEsol_born_charge_along_a_b_c_e": [3.78, 4.21, 4.3]}, "O": {"largest_shift_A": 1.59, "mean_PBEsol_born_charge_along_a_b_c_e": [-2.47, -2.58, -2.59]}}, "framework's_bonds": {"ideal": 45, "lost": 2, "new": 2}, "cations_on_the_sites_beside_each_anion_vacancy": ["Ti Ti Ti"], "valence_edge": {"over_the_mean_potential_at_the_oxygen_cores_eV": 122.08, "elements'_shares": {"O": 0.9, "Ti": 0.07}}, "conduction_edge": {"over_the_mean_potential_at_the_oxygen_cores_eV": 125.38, "elements'_shares": {"Ti": 0.94, "O": 0.05}}}, "notes_on_the_results": {"doubts": ["From some starts the learned potential relaxed the anatase cell into another structure, which it put about 153 meV per formula unit lower, so that cell is probably only metastable.", "The anatase cell may be better seen as another phase, since in r²SCAN+rVV10 1 of its Ti's octahedra has twisted into a trigonal prism.", "The anatase cell is partly rebuilt, since its framework has 2 bonds that the ideal phase lacks."]}, "run_times": ["a search with the learned potential PET-MAD (23 atoms): 162 s on 16 vCPUs (Intel Xeon).", "a search with the learned potential PET-MAD (23 atoms): 162 s on 32 vCPUs (Intel Xeon).", "PBEsol relaxation in VASP, 4 runs (23 atoms): 189 to 303 s each on 16 vCPUs (AMD EPYC).", "PBEsol forces on displaced atoms in VASP, 5 runs (23 atoms): 998 to 1,697 s each on 16 vCPUs (AMD EPYC).", "r²SCAN+rVV10 relaxation in VASP, 2 runs (23 atoms): 567 to 1,292 s each on 16 vCPUs (AMD EPYC).", "PBEsol permittivity and Born charges by perturbation theory in VASP, 2 runs (23 atoms): 613 to 631 s each on 16 vCPUs (AMD EPYC, Intel Xeon).", "r²SCAN+rVV10 forces on displaced atoms in VASP, 4 runs (23 atoms): 980 to 1,791 s each on 16 vCPUs (AMD EPYC).", "r²SCAN+rVV10 relaxation under constant forces in VASP, 2 runs (23 atoms): 732 to 834 s each on 16 vCPUs (AMD EPYC).", "r²SCAN+rVV10 levels on a fine mesh in VASP (23 atoms): 433 s on 16 vCPUs (AMD EPYC).", "PBEsol relaxation under constant forces in VASP, 2 runs (23 atoms): 174 to 185 s each on 16 vCPUs (AMD EPYC).", "PBEsol levels on a fine mesh in VASP, 2 runs (23 atoms): 230 to 305 s each on 16 vCPUs (AMD EPYC).", "LDA relaxation in VASP (23 atoms): 433 s on 16 vCPUs (Intel Xeon).", "LDA forces on displaced atoms in VASP, 3 runs (23 atoms): 101 to 1,201 s each on 16 vCPUs (AMD EPYC, Intel Xeon).", "LDA permittivity and Born charges by perturbation theory in VASP (23 atoms): 453 s on 16 vCPUs (Intel Xeon).", "LDA relaxation under constant forces in VASP, 2 runs (23 atoms): 83 to 133 s each on 16 vCPUs (AMD EPYC, Intel Xeon).", "LDA levels on a fine mesh in VASP (23 atoms): 153 s on 16 vCPUs (Intel Xeon).", "HSE06 single point in VASP (23 atoms): 738 s on 32 vCPUs (AMD EPYC).", "dielectric-dependent hybrid single point in VASP (23 atoms): 575 s on 32 vCPUs (AMD EPYC).", "a relaxation with the learned potential PET-MAD (23 atoms): 38 s on 8 vCPUs (Intel Xeon)."]}